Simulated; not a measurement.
{"formula": "Zn4SeS3", "space_group": "P-43m", "property": "a dopant's or impurity's charge states, levels and formation energy", "of": {"defect": "In on Zn's site"}, "series": ["Guests on Zn's site in Zn4SeS3 (P-43m)", "In on Zn's site in different crystals"], "results": {"r²SCAN": {"method": {"name": "r²SCAN supercell at one k-point, searched from several starting structures in PBEsol, corrected for its size, and set against HSE06's band edges, with the energies of the states that are stable or nearly so from a larger supercell of 96 atoms", "program": "VASP 6.6.1 for the supercells and the alignment of the band edges, and our DFT code for the host's permittivities, gap in HSE06 and competing phases, with our own scripts for the search, the relaxations and the size correction", "known_error": "As it's run here, 16 levels of single donors were 0.12 eV from measured ones on average, or 39% of their mean depth. It gave no value for 4 more, which may be the harder ones. The tests of the method as it's run here weren't blind: the calculation, and our rules for which values count, were refined after results on those cases had been seen, though nothing was fitted to them. With earlier builds and no larger supercell, a blind test missed our pass mark on 20 donors, whose depths were 0.15 eV from measured ones on average (75% of the mean depth). Formation energies were checked only for 8 interstitial 3d metals in Si, and were 0.43 eV (16%) from measured ones on average, and mostly too low.", "formation_energies": "They are VASP's, all shifted by under 0.01 eV, which is our DFT code's difference from it on single points at a charge of +1, each with its own elements. That is because VASP's PAW files here are lighter."}, "values": {"host_band_gap_in_HSE06_eV": 3.03, "stable_charges": null, "transition_levels": [{"charges": "+1/0", "above_valence_band_eV": null, "below_conduction_band_eV": null}, {"charges": "0/-1", "above_valence_band_eV": null, "below_conduction_band_eV": null}], "formation_energy_with_fermi_level_at_valence_band_top_eV": {"+1": -1.22, "0": null, "-1": 4.34}, "formation_energy_with_fermi_level_in_mid_gap_eV": 0.29, "growth_for_these_energies": {"favours_the_defect": "most", "chemical_potentials_from_elements_at_0_K_eV": {"In": 0.0, "Zn": -0.34}, "in_equilibrium_with": ["the phases into which the crystal would decompose, in its place", "solid InSe from the Materials Project", "solid ZnSe from the Materials Project"]}, "unpaired_electrons": {"+1": 0, "0": 1, "-1": 0}}, "bader_charges": {"method": "Bader's partition of r²SCAN's density in our DFT code, on VASP's structures and spins, in units of e. They are usually much smaller than formal charges.", "by_the_cell's_charge": {"+1": {"guest": 1.32, "atom_that_it_replaces": 0.93, "nearest_neighbours": [{"element": "Se", "count": 1, "mean_charge": -0.81, "in_the_perfect_crystal": -0.84}, {"element": "S", "count": 3, "mean_charge": -0.94, "in_the_perfect_crystal": -0.97}]}, "−1": {"guest": 0.64, "atom_that_it_replaces": 0.93, "nearest_neighbours": [{"element": "Zn", "count": 3, "mean_charge": 0.92, "in_the_perfect_crystal": 0.93}, {"element": "Se", "count": 1, "mean_charge": -0.86, "in_the_perfect_crystal": -0.84}, {"element": "S", "count": 3, "mean_charge": -1.01, "in_the_perfect_crystal": -0.97}]}}}, "second_code": {"method": "Our DFT code repeated the stable states in r²SCAN as single points on VASP's structures and spins, with its own PAW files and its own energies of the elements. It then searched each for a lower electronic state, with the spin free and the atoms held. The structures, the band edges, any change in a larger supercell and any hydrogen-like estimate are taken from the first calculation, so those aren't checked. For a localised carrier only the closed shell at its structure was repeated, since its energy is taken from that.", "formation_energy_from_the_elements_in_mid_gap": {"VASP_eV": 0.63, "dft_eV": 0.64, "difference_as_percent": 0.6}, "search_by_charge": {"+1": "It found no state more than 0.05 eV lower.", "−1": "It found no state more than 0.05 eV lower."}}}, "HSE06": {"method": {"name": "HSE06 supercell at one k-point, with the atoms relaxed from where r²SCAN left them after a search in PBEsol, and corrected for its size, with r²SCAN's changes of energy in a larger supercell of 96 atoms", "program": "Our DFT code, after the semilocal runs in VASP 6.6.1, with our own scripts for the search, the relaxations and the size correction", "known_error": "As it's run here, 19 levels of single donors were 0.10 eV from measured ones on average, or 32% of their mean depth. It gave no value for 1 more, which may be the harder ones. The tests of the method as it's run here weren't blind: the calculation, and our rules for which values count, were refined after results on those cases had been seen, though nothing was fitted to them. With an earlier build of VASP, no larger supercell and the atoms held, a blind test missed our pass mark on 20 donors, whose depths were 0.13 eV from measured ones on average (59% of the mean depth)."}, "values": {"host_band_gap_eV": 3.03, "stable_charges": null, "transition_levels": [{"charges": "+1/-1", "above_valence_band_eV": null, "below_conduction_band_eV": null}]}}, "DD-RSH-CAM": {"method": {"name": "DD-RSH-CAM supercell at one k-point, with the atoms relaxed from where r²SCAN left them after a search in PBEsol, and corrected for its size, with r²SCAN's changes of energy in a larger supercell of 96 atoms", "program": "Our DFT code, after the semilocal runs in VASP 6.6.1, with our own scripts for the search, the relaxations and the size correction", "known_error": "As it's run here, 20 levels of single donors were 0.15 eV from measured ones on average, or 50% of their mean depth, and mostly too deep. The tests of the method as it's run here weren't blind: the calculation, and our rules for which values count, were refined after results on those cases had been seen, though nothing was fitted to them. With an earlier build of VASP, no larger supercell and the atoms held, a blind test missed our pass mark on 17 donors, whose depths were 0.19 eV from measured ones on average (79% of the mean depth)."}, "values": {"host_band_gap_eV": 3.71, "stable_charges": [1, -1], "further_charges_may_be_stable": true, "transition_levels": [{"charges": "+1/-1", "above_valence_band_eV": 3.29, "below_conduction_band_eV": 0.42}]}}}, "formation_energy_from_the_elements_in_mid_gap": {"about": "The guest comes from its element at 0 K, and any atom that it replaces returns to its own, so no compound limits their chemical potentials. The Fermi level is in the middle of HSE06's gap, and each method has its own lowest charge there. The elements have r²SCAN's structures and magnetic orders in each method, but for weak moments and moves worth under 0.05 eV, and any change that r²SCAN found in a larger supercell is added in each. Unless it's noted otherwise, the r²SCAN and rev-vdW-DF2 values are VASP's, shifted by our DFT code's difference from it on single points in r²SCAN. The HSE06 value comes from the same code and supercells as its levels, with no dispersion forces. The rev-vdW-DF2 value comes from single points in VASP on r²SCAN's structures and spins, at each charge within 0.5 eV of the lowest in r²SCAN. HSE06's and rev-vdW-DF2's formation energies haven't been checked against measurements.", "r²SCAN": {"program": "VASP, shifted towards our DFT code", "charge": 1, "energy_eV": 0.64}, "HSE06": {"program": "our DFT code", "charge": 1, "energy_eV": 0.78, "by_charge_with_fermi_level_at_valence_band_top_eV": {"+1": -0.74}}, "rev-vdW-DF2": {"program": "VASP, shifted towards our DFT code", "charge": 1, "energy_eV": 0.8}, "agreement": {"on_the_sign": "they agree", "spread_eV": 0.16, "spread_as_percent_of_the_mean_size": 22}}, "explaining_quantities": {"about": "These are for the first supercell, and the charges that came out stable, except those whose energy is only an estimate. Each functional relaxes from the last one's structure, and stops once it's predicted to gain under 8 meV more (16 in r²SCAN, after its first step), so distances may be a few hundredths of an Å off its own minimum, or still the last one's. One k-point can split bonds that should be equal, by as much as 6% for a soft centre in a narrow gap, and so a splitting of that size doesn't show a real distortion. A guest's move off its site may be false too. Orbitals are Kohn–Sham ones at the supercell's one k-point, which misses the band edges, and count from that functional's own valence-band top with no correction for the cell's charge, so they aren't transition levels. The nearest atoms needn't all be bonded.", "host_band_edges_on_r²SCAN's_structure_with_the_mean_potentials_aligned": {"r²SCAN": {"valence_band_top_eV": 0.0, "conduction_band_bottom_eV": 2.4}, "HSE06": {"valence_band_top_eV": -0.42, "conduction_band_bottom_eV": 2.62}}, "host_static_permittivity_in_r²SCAN_principal_values": [8.8, 8.8, 8.8], "r²SCAN": {"moments_and_shares": "within VASP's atomic spheres", "nearest_atoms_of_the_replaced_atom_Å": {"S": [2.34, 2.34, 2.34], "Se": [2.42]}, "by_charge": {"+1": {"is_settled": false, "nearest_atoms_Å": {"S": [2.47, 2.47, 2.47], "Se": [2.55]}, "guest_off_its_site_Å": 0.03, "largest_move_of_a_host_atom_Å": 0.15, "the_cell's_moment_μB": 0, "highest_filled_orbital": {"eV": -0.57, "percent_on_the_guest": 0}, "lowest_empty_orbital": {"eV": 3.02, "percent_on_the_guest": 35}}, "0": {"is_settled": false, "nearest_atoms_Å": {"S": [2.61, 2.61, 2.62], "Se": [2.71]}, "guest_off_its_site_Å": 0.31, "largest_move_of_a_host_atom_Å": 0.36, "percent_of_the_trapped_carrier_on_the_guest": 39}, "-1": {"is_settled": false, "no_atom_moved_in_this_functional": true, "nearest_atoms_Å": {"S": [2.69, 2.69, 2.72], "Zn": [2.95, 3.12, 3.13], "Se": [3.04]}, "largest_move_of_a_host_atom_Å": 0.54, "the_cell's_moment_μB": 0, "highest_filled_orbital": {"eV": 1.74, "percent_on_the_guest": 36}, "lowest_empty_orbital": {"eV": 3.61, "percent_on_the_guest": 20}}}}, "HSE06": {"moments_and_shares": "Hirshfeld's and Voronoi's, in our DFT code", "nearest_atoms_of_the_replaced_atom_Å": {"S": [2.34, 2.34, 2.34], "Se": [2.42]}, "by_charge": {"+1": {"is_settled": false, "nearest_atoms_Å": {"S": [2.46, 2.46, 2.46], "Se": [2.54]}, "guest_off_its_site_Å": 0.03, "largest_move_of_a_host_atom_Å": 0.15, "the_cell's_moment_μB": 0, "highest_filled_orbital": {"eV": -0.59, "percent_on_the_guest": 0}, "lowest_empty_orbital": {"eV": 3.76}}, "-1": {"is_settled": false, "nearest_atoms_Å": {"S": [2.66, 2.66, 2.71], "Zn": [2.97, 3.12, 3.13], "Se": [2.98]}, "guest_off_its_site_Å": 0.86, "largest_move_of_a_host_atom_Å": 0.52, "the_cell's_moment_μB": 0, "highest_filled_orbital": {"eV": 1.99, "percent_on_the_guest": 31}, "lowest_empty_orbital": {"eV": 4.27, "percent_on_the_guest": 16}}}}, "DD-RSH-CAM": {"moments_and_shares": "Hirshfeld's and Voronoi's, in our DFT code", "nearest_atoms_of_the_replaced_atom_Å": {"S": [2.34, 2.34, 2.34], "Se": [2.42]}, "by_charge": {"+1": {"nearest_atoms_Å": {"S": [2.45, 2.45, 2.45], "Se": [2.54]}, "guest_off_its_site_Å": 0.03, "largest_move_of_a_host_atom_Å": 0.14, "the_cell's_moment_μB": 0, "highest_filled_orbital": {"eV": -0.58, "percent_on_the_guest": 0}, "lowest_empty_orbital": {"eV": 4.47, "percent_on_the_guest": 26}}, "-1": {"nearest_atoms_Å": {"S": [2.65, 2.65, 2.7], "Zn": [2.94, 3.1, 3.11], "Se": [2.95]}, "guest_off_its_site_Å": 0.86, "largest_move_of_a_host_atom_Å": 0.52, "the_cell's_moment_μB": 0, "highest_filled_orbital": {"eV": 2.17, "percent_on_the_guest": 31}, "lowest_empty_orbital": {"eV": 4.95, "percent_on_the_guest": 16}}}}}, "structure": {"host": {"relaxed_in": "r²SCAN", "relaxed_by": "our DFT code", "cell": {"a": 5.459}, "sites": [["Zn", "4e", 0.2564, 0.2564, 0.2564], ["Se", "1a", 0, 0, 0], ["S", "3c", 0, 0.5, 0.5]], "starting_structure": "an ordered model of a disordered alloy, made by putting other elements into a structure from the Materials Project or the Crystallography Open Database and relaxing it with the learned potential PET-OMat"}, "defect_in_r²SCAN": {"supercell_vectors_Å": [[-5.459, -5.459, 5.459], [-5.459, 5.459, 5.459], [-5.459, 0.0, -10.918]], "the_16_nearest_atoms_from_the_guest_by_charge_Å": {"+1, not settled": [["S", 1.42, -1.45, 1.41], ["S", -1.45, 1.42, 1.41], ["S", 1.41, 1.42, -1.45], ["Se", -1.48, -1.47, -1.48], ["Zn", 2.72, 2.72, 0.06], ["Zn", 2.72, 0.04, 2.72], ["Zn", 0.06, 2.72, 2.72], ["Zn", -2.83, -0.02, 2.71], ["Zn", 2.71, -0.01, -2.82], ["Zn", -2.83, 2.71, -0.02], ["Zn", -0.02, 2.72, -2.83], ["Zn", 0.0, -2.84, 2.72], ["Zn", 2.72, -2.84, -0.01], ["Zn", 0.04, -2.84, -2.83], ["Zn", -2.83, -2.84, 0.04], ["Zn", -2.84, 0.06, -2.84]], "0, not settled": [["S", -1.84, 1.34, 1.29], ["S", 1.29, 1.34, -1.83], ["S", 1.33, -1.84, 1.31], ["Se", -1.57, -1.55, -1.58], ["Zn", 2.5, -0.2, 2.5], ["Zn", -0.21, 2.52, 2.5], ["Zn", 2.5, 2.52, -0.21], ["Zn", -3.05, -0.2, 2.52], ["Zn", 2.52, -0.19, -3.05], ["Zn", -0.19, -3.07, 2.54], ["Zn", 2.55, -3.07, -0.21], ["Zn", -0.22, 2.55, -3.09], ["Zn", -3.09, 2.56, -0.22], ["S", 1.15, 1.16, 3.85], ["S", 3.85, 1.17, 1.16], ["S", 1.14, 3.87, 1.14]], "-1, not settled": [["S", -2.27, 1.06, 0.96], ["S", 0.97, 1.09, -2.27], ["S", 1.0, -2.32, 1.01], ["Zn", 2.05, -0.48, 2.07], ["Se", -1.78, -1.71, -1.77], ["Zn", 2.14, 2.2, -0.56], ["Zn", -0.59, 2.2, 2.14], ["S", 0.78, 0.87, 3.54], ["S", 3.54, 0.88, 0.82], ["S", 0.79, 3.58, 0.81], ["Zn", 2.15, -0.5, -3.4], ["Zn", -3.41, -0.5, 2.16], ["Zn", 2.21, -3.44, -0.55], ["Zn", -0.55, -3.44, 2.23], ["Zn", -0.57, 2.27, -3.46], ["Zn", -3.47, 2.27, -0.55]]}}}, "notes": {"on all the methods": ["Charges from +1 to −2 were calculated, in a supercell of 48 atoms whose images lie 9.5 Å apart. There, at one mean-value k-point, away from Γ, VASP relaxed 37 defect structures with PBEsol, and then, with r²SCAN, the best at each charge that the defect held. A relaxation stops, often at its first step in the second functional, once it is predicted to gain under 4 meV more in the first or 8 meV in the second (16 after its first step), and that gain is counted. One that runs out of steps may have up to 50 meV left. The size correction (after Kumagai and Oba) uses a static permittivity of 8.8. Of the structures in PBEsol, 12 began from random distortions, at charges of +1, 0 and −1. Where PBEsol left other forms near the best there, the lowest few were relaxed in r²SCAN too. Last, six in PBEsol began from the best structure of a nearby charge. That stage found no clearly lower state that is counted.", "Only the nearest neighbours are listed, so longer bonds may be left out.", "Every value leaves out spin–orbit coupling, which in r²SCAN narrows the host's gap by 0.05 eV (2%).", "The host was relaxed with its symmetry kept. On a coarser k-mesh that both codes took, VASP's gap with the supercell's PAW files differs from our DFT code's in HSE06 by −0.020 eV (−0.7%), and in DD-RSH-CAM by −0.018 eV (−0.5%).", "DD-RSH-CAM's share of exact exchange comes from the electronic permittivity in r²SCAN, and wasn't made self-consistent. Fitted to the screening in the random-phase approximation on r²SCAN's bands, its inverse range is 1.28 Å⁻¹.", "The search can still miss a lower structure. In 91 settled defects of a random sample, twelve further random starting structures at each charge that they held lowered the least energy at some Fermi level by over 0.1 eV in 11, in r²SCAN's first supercell. The median of those falls was 0.4 eV (17% of the gap), and the largest 1.9 eV. Counting unstable charges too, 27 of 424 states fell by over 0.1 eV. This record's values include no such further random structures.", "To scale any error here, 0.1 eV is 3.3% of this crystal's gap in HSE06. The tests and other runs of ours that the methods' notes cite mostly used earlier builds of the programs."], "on r²SCAN": ["Aligned by the mean electrostatic potential, HSE06's valence-band top lies 0.42 eV below r²SCAN's, and its conduction-band bottom 0.22 eV above r²SCAN's, whose gap is 2.40 eV with the supercell's settings. Unless it is said below, a deep level stays put while those edges move, so its depth changes by that edge's shift.", "With r²SCAN, VASP also relaxed the states that are stable or nearly so in a larger supercell, of 96 atoms whose images lie 13.4 Å apart, and corrected them likewise. That changed their energies by −0.02 eV at +1, −0.06 eV at 0, −0.06 eV at 0 with the electron trapped and −0.09 eV at −1. The results include those changes, while the structures and the relaxation that follows a capture are the first cell's. Any other charge takes the change of the nearest one that was repeated without a trapped carrier. Counting from the valence-band top, the first cell alone gave (+1/0) at 2.61 eV; (0/−1) unsettled at 3.02 eV. Not all of that is settled.", "The charges' crossing (+1/−1) lies 2.78 eV above the valence-band top.", "At a charge of +1, it has 3 S at 2.47 Å and 1 Se at 2.55 Å, where Zn had 3 S at 2.34 Å and 1 Se at 2.42 Å. At a charge of −1, it has 3 S at 2.69 to 2.72 Å, 3 Zn at 2.95 to 3.13 Å and 1 Se at 3.04 Å, where Zn had 3 S at 2.34 Å and 1 Se at 2.42 Å, and lies 0.9 Å off the site. At a charge of 0 the defect has the localised electron. 39% of its orbital is on one In, with 41% in all on three S nearby. The In's 3 bonds to S, of 2.47 Å, lengthen by 0.14 Å, and its bond to Se, of 2.55 Å, lengthens by 0.16 Å. The In moves 0.29 Å relative to those neighbours.", "These energies put the crystal 8 meV per atom above its competing phases of other formulas, which is within the functional's error, so it is taken as level with them, which narrows the chemical potentials' range or fixes them.", "The following capture's numbers are only for information, and aren't settled, since the energy of one of its two charges isn't. At a charge of 0 the defect can capture a hole from the valence-band top, which frees 2.57 eV. The atoms then move, by 5.0 amu^½ Å in mass-weighted distance, and give 0.85 eV to phonons, so the emission peaks at 1.72 eV. Of that relaxation, 0.12 eV is the correction for the cell's size, mostly for the ions' polarisation beyond it. The motion and its forces are only those within the cell. By the forces that set off that motion, the phonons' mean energy is 28 meV, and so the Huang–Rhys factor is 30. That makes the band 0.36 eV wide at half its height in the cold, and 0.52 eV at 300 K. The two states' parabolas cross 0.87 eV up, which is the classical barrier to capture without light. Any error in HSE06's gap passes into these energies.", "The search stops at a charge of −2, though the defect may have room for more electrons. So a level may be missing, and the formation energy too high where the Fermi level is high. Runs beyond it were made, but some didn't settle or moved atoms too far out for this cell.", "At a charge of 0 the electron is loosely trapped. In our tests such ones came out up to 1.1 eV deeper than in HSE06, so that charge's energy and levels aren't settled.", "These numbers aren't settled, and are only for information. The charges that came out stable are +1, 0 and −1. With the Fermi level at the valence-band top, the formation energy came out at 1.34 eV at a charge of 0. A localised carrier's energy is from an orbital of the distorted cell without it, and moves with its band edge from r²SCAN to HSE06. Counted from the valence-band top, the runs put the level (+1/0) at 2.57 eV and the level (0/−1) at 3.00 eV.", "With the Fermi level at the valence-band top, the formation energy is 8.60 eV at a charge of −2. By these runs that charge is never stable, and in a larger cell the defect may not keep it.", "With the Fermi level less than 1.22 eV above the valence-band top its energy is below zero, so it would form until it had pushed the Fermi level back.", "HSE06 often makes so wide a gap too narrow, by a few tenths of an eV or, in the widest, by over 2 eV, so levels may lie further from one edge or both than is given, and one just inside the true gap may be missed. The edges' error also passes into the formation energies of charged states, and of those with a shallow or localised carrier.", "The chemical potentials rest on energies at 0 K in r²SCAN, by our DFT code, of the elements, the host and any competing phases, each relaxed within its symmetry and searched for lower magnetic states in small cells. Those phases were picked from lists of known and predicted crystals by earlier calculations and learned potentials' estimates, so one may have been missed. Unmeasured cells that seem to be only the host with a little of the guest weren't counted.", "The formation energy depends only on the difference between the two chemical potentials, and other pairs may give the same."], "on HSE06": ["Our DFT code then relaxed the perfect cell and five of the defect's structures in HSE06, on the same lattice. The perfect cell's atoms hardly moved. The valence-band top and the gap of 3.03 eV are HSE06's by our DFT code for the crystal's own cell, whose atoms were relaxed likewise, but on a k-mesh and with its symmetry kept. That hardly changed the gap.", "At each structure's end our DFT code searched for a lower electronic state, with the net spin free. The atoms were held in that search, so it can miss a state that is lower only once they have moved. For the states that count it found none more than 0.03 eV lower.", "With r²SCAN, VASP also relaxed the states that are stable or nearly so in a larger supercell, of 96 atoms whose images lie 13.4 Å apart, and corrected them likewise. That changed their energies by −0.02 eV at +1, −0.06 eV at 0 and −0.09 eV at −1. HSE06 wasn't run in that cell, and its energies at those charges are given the same changes. Any other charge takes the change of the nearest one that was repeated without a trapped carrier. Where its own electron is spread and not trapped, that state takes the change of the one without it.", "As the Fermi level rises through the gap, the defect's charge seems to go from +1 to −1. (+1/−1) isn't settled: at a charge of 0, the study in r²SCAN, with self-interaction taken out, traps its electron, and the hybrid binds it less than that study does, and by under 0.6 eV if at all, starting from a structure from that study. Whatever that state's energy, the charges +1 and −1 cross 2.85 eV above the valence-band top and 0.19 eV below the conduction-band bottom, so the donor level is at least that deep. The charge of −1 may not be stable at all, since the state at a charge of 0 may lie lower.", "Counting from the valence-band top, the study from r²SCAN's energies, in the same gap, has (+1/0) at 2.57 eV; (0/−1) unsettled at 3.00 eV. That study's energy at a charge of 0 isn't plain r²SCAN's, whose self-interaction tends to spread a carrier. The trapped electron's energy is taken from its orbital, as calculated in the same structure without that carrier. Not all of that study's levels are settled.", "At a charge of +1, it has 3 S at 2.46 Å and 1 Se at 2.54 Å, where Zn had 3 S at 2.34 Å and 1 Se at 2.42 Å. At a charge of −1, it has 3 S at 2.66 to 2.71 Å, 3 Zn at 2.97 to 3.13 Å and 1 Se at 2.98 Å, where Zn had 3 S at 2.34 Å and 1 Se at 2.42 Å, and lies 0.9 Å off the site.", "The defect's own relaxation in HSE06 gained 0.01 eV at +1, 0.01 eV at −1 and 0.01 eV at −2. With self-interaction taken out, the study in r²SCAN traps an electron 0.47 eV from the conduction-band bottom, at a charge of 0. Methods can differ by half an eV or more on such a carrier, even on one structure.", "The search stops at a charge of −2, though the defect may have room for more electrons. So a level may be missing where the Fermi level is high. Runs beyond it were made, but some didn't settle or moved atoms too far out for this cell.", "These further numbers aren't settled. A state at a charge of 0 isn't counted, since a carrier is bound less than in r²SCAN with its self-interaction taken out. If it is counted, then by HSE06's own states, at +1, 0, −1 and −2, the metastable (+1/0) lies 0.14 eV below the conduction-band bottom.", "HSE06 often makes so wide a gap too narrow, by a few tenths of an eV or, in the widest, by over 2 eV, so levels may lie further from one edge or both than is given, and one just inside the true gap may be missed."], "on DD-RSH-CAM": ["Our DFT code then relaxed the perfect cell and five of the defect's structures in DD-RSH-CAM, on the same lattice. The perfect cell's atoms hardly moved. The valence-band top and the gap of 3.71 eV are DD-RSH-CAM's by our DFT code for the crystal's own cell, whose atoms were relaxed likewise, but on a k-mesh and with its symmetry kept. That widened the gap by 0.01 eV. DD-RSH-CAM's share of exact exchange falls from 100% at short range to 18% at long range, which is the inverse of the crystal's electronic permittivity, and is half way between at 0.4 Å.", "At each structure's end our DFT code searched for a lower electronic state, with the net spin free. The atoms were held in that search, so it can miss a state that is lower only once they have moved. For the states that count it found none more than 0.03 eV lower.", "With r²SCAN, VASP also relaxed the states that are stable or nearly so in a larger supercell, of 96 atoms whose images lie 13.4 Å apart, and corrected them likewise. That changed their energies by −0.02 eV at +1, −0.06 eV at 0 and −0.09 eV at −1. DD-RSH-CAM wasn't run in that cell, and its energies at those charges are given the same changes. Any other charge takes the change of the nearest one that was repeated without a trapped carrier. Where its own electron is spread and not trapped, that state takes the change of the one without it.", "As the Fermi level rises through the gap, the defect's charge goes from +1 to −1. (+1/−1) lies 3.29 eV above the valence-band top and 0.42 eV below the conduction-band bottom. It takes more than one electron at once, but there the charge 0 lies 0.06 eV higher, so near that a negative U isn't shown.", "Counting from the valence-band top, the study from r²SCAN's energies, in HSE06's gap of 3.0 eV, has (+1/0) at 2.57 eV; (0/−1) unsettled at 3.00 eV. That puts (+1/0) 0.47 eV below HSE06's conduction-band bottom. That study's energy at a charge of 0 isn't plain r²SCAN's, whose self-interaction tends to spread a carrier. The trapped electron's energy is taken from its orbital, as calculated in the same structure without that carrier. Not all of that study's levels are settled.", "At a charge of +1, it has 3 S at 2.45 Å and 1 Se at 2.54 Å, where Zn had 3 S at 2.34 Å and 1 Se at 2.42 Å. At a charge of −1, it has 3 S at 2.65 to 2.70 Å, 3 Zn at 2.94 to 3.11 Å and 1 Se at 2.95 Å, where Zn had 3 S at 2.34 Å and 1 Se at 2.42 Å, and lies 0.9 Å off the site.", "The defect's own relaxation in DD-RSH-CAM gained 0.01 eV at +1, 0.03 eV at 0, 0.03 eV at −1 and 0.03 eV at −2. With self-interaction taken out, the study in r²SCAN traps an electron 0.47 eV from the conduction-band bottom, at a charge of 0. Methods can differ by half an eV or more on such a carrier, even on one structure.", "The following capture's numbers are only for information, and aren't settled, since one of its two states isn't counted as stable. At a charge of −1 the defect can capture a hole from the valence-band top, which frees 3.23 eV. The atoms then move, by 5.2 amu^½ Å in mass-weighted distance, and give 0.75 eV to phonons, so the emission peaks at 2.49 eV. Of that relaxation, 0.12 eV is the correction for the cell's size, mostly for the ions' polarisation beyond it. The motion and its forces are only those within the cell. By the forces that set off that motion, the phonons' mean energy is 28 meV, and so the Huang–Rhys factor is 27. That makes the band 0.34 eV wide at half its height in the cold, and 0.48 eV at 300 K. The two states' parabolas cross 2.1 eV up, which is the classical barrier to capture without light. Any error in DD-RSH-CAM's gap passes into these energies. This capture is at the level (0/−1), 3.23 eV above the valence-band top and 0.47 eV below the conduction-band bottom. That isn't among the levels above, since the state at a charge of 0 misses being stable by 0.06 eV where it comes nearest. In that state, with one unpaired electron and 33% of the atoms' spin on one In, it has 3 S at 2.56 Å and 1 Se at 2.70 Å, where Zn had 3 S at 2.34 Å and 1 Se at 2.42 Å, and lies 0.4 Å off the site.", "The search stops at a charge of −2, though the defect may have room for more electrons. So a level may be missing where the Fermi level is high. Runs beyond it were made, but some didn't settle or moved atoms too far out for this cell."]}, "run_times": ["HSE06 single point, with a search for lower states, in our DFT code (48 atoms): 111 s on 8 vCPUs (AMD EPYC).", "HSE06 relaxation, with a search for lower states, in our DFT code, 6 runs (48 atoms): 55 to 401 s each on 8 vCPUs (AMD EPYC, Intel Xeon).", "HSE06 band edges of the host in our DFT code (8 atoms): 5 s on 16 vCPUs (AMD EPYC).", "HSE06 relaxation of the host's own cell in our DFT code (8 atoms): 12 s on 8 vCPUs (AMD EPYC).", "HSE06 band edges of the host in our DFT code (8 atoms): 9 s on 8 vCPUs (AMD EPYC).", "DD-RSH-CAM single point, with a search for lower states, in our DFT code, 2 runs (48 atoms): 128 to 153 s each on 8 vCPUs (AMD EPYC, Intel Xeon).", "DD-RSH-CAM relaxation, with a search for lower states, in our DFT code, 6 runs (48 atoms): 63 to 427 s each on 8 vCPUs (AMD EPYC, Intel Xeon).", "DD-RSH-CAM band edges of the host in our DFT code (8 atoms): 8 s on 16 vCPUs (AMD EPYC).", "DD-RSH-CAM relaxation of the host's own cell in our DFT code (8 atoms): 11 s on 8 vCPUs (AMD EPYC).", "DD-RSH-CAM band edges of the host in our DFT code (8 atoms): 12 s on 8 vCPUs (AMD EPYC).", "HSE06 single point of a reference in our DFT code, 2 runs (1 to 2 atoms): 15 s each on 8 vCPUs (AMD EPYC).", "r²SCAN single point, with a search for lower states, in our DFT code, 4 runs (48 atoms): 27 to 68 s each on 8 vCPUs (AMD EPYC, Intel Xeon).", "r²SCAN single point of a reference in our DFT code, 2 runs (1 to 2 atoms): 4 to 12 s each on 8 vCPUs (AMD EPYC, Intel Xeon)."]}